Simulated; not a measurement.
{"formula": "SrCaCdBi2", "space_group": "Cmc2_1", "property": "spin–orbit splittings at the band edges", "method": {"name": "r²SCAN with spin–orbit coupling", "program": "dft", "known_error": "In our tests on 11 semiconductors with no atom heavier than tellurium, r²SCAN's split-off energies were typically 5% under the measured ones (in Carrier and Wei, arXiv:cond-mat/0403409), while its gaps are usually too narrow, and its spin splittings have had only one test against measurement (Sakano et al., arXiv:1205.3005)."}, "notes": ["The bands, and so the gap, were made self-consistent with spin–orbit coupling, with no atom moved.", "The remaining notes are on the crystal's structure and ground state.", "Without spin–orbit coupling, the gap in r²SCAN+rVV10 of a compound of Pb, Bi or Po can be far wider than the real one, as it is in PbTe and Bi₂Te₃.", "With spin–orbit coupling a gap in r²SCAN+rVV10 is usually too narrow, so it needn't be nearer the real one than the gap without."], "structure": {"cell": {"a": 4.774, "b": 17.41, "c": 8.046}, "sites": [["Sr", "4a", 0, 0.0296, 0], ["Ca", "4a", 0, 0.2034, 0.353], ["Cd", "4a", 0, 0.4067, 0.1635], ["Bi", "4a", 0, 0.1819, 0.751], ["Bi", "4a", 0, 0.4262, 0.7863]], "relaxed_in": "r²SCAN+rVV10", "starting_structure": "a calculated one from the Open Quantum Materials Database"}, "values": {"r²SCAN_gap_without_the_coupling_eV": 0.37, "r²SCAN_gap_with_the_coupling_eV": 0.0}, "ground_state": {"method": "r²SCAN+rVV10", "program": "dft", "energy_above_hull_meV_per_atom": 24, "magnetic_order": "none"}, "notes_on_the_results": {"notes": ["With the coupling any gap is under 0.05 eV in this functional, so there are no band edges to tell of."]}, "run_times": {"this_property": ["r²SCAN single point, 2 runs (10 atoms): 11 s (36 k-points) and 31 s (144 k-points) on 4 vCPUs (Intel Xeon).", "r²SCAN single point with band energies (10 atoms, 80 k-points, bands at 102 k-points): 30 s on 16 vCPUs (Intel Xeon).", "r²SCAN single point with band energies (10 atoms, 80 k-points, bands at 4 k-points): 24 s on 4 vCPUs (Intel Xeon).", "r²SCAN+SOC single point with band energies (10 atoms, 48 k-points, with a search for the band edges over many further k-points): 3.3 min on 16 vCPUs (Intel Xeon).", "Together these used 65 vCPU-minutes."]}}